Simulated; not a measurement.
{"formula": "SrLaIrO6", "space_group": "P-31c", "property": "orbital make-up of the electronic states", "method": {"name": "r²SCAN, with Löwdin's projections of the states", "program": "our DFT code", "known_error": "In our tests on 61 crystals, our DFT code and VASP agreed within 0.05 eV on a centre and 1 point on a share nine times in ten, but another choice of orbitals often changes a share by 10 to 60% of itself, and typically moves a centre by 0.1 eV, or by 0.3 for an early metal's d and 0.7 for a metal's p."}, "notes": ["Our DFT code projects the states on free atoms' orbitals, made orthogonal by Löwdin's method, and our own script averages over energy, so counts and shares are approximate.", "A shell's centre is the mean energy of the middle 80% of its filled states, over all its element's atoms, and its marks are the means around their 10% and 90% points. Its count includes its share of the bonds, so a formally empty shell has one too.", "What a shell has below the lowest energy that is counted, as in the 2s bands of N, O and F, is left out, so its count can be short.", "Energies are from the Fermi level, and states are counted down to −12 eV. A shell may have gaps between its marks, so its centre is a mean and needn't be a level. Weight in a distant band can pull a mark far out, and the centre too.", "Densities of states are of both spins, and are converged to about 5%, except beside narrow peaks and in dips. Those at the Fermi level are averaged over about 0.1 eV, so beside a steep edge they take in its tail.", "The rest of the states lies in shells that aren't named, such as most elements' outer s, or in no orbital, as between the atoms. Most metals' empty p shells aren't projected on, so their neighbours' counts and shares take in part of that weight.", "The empty d shell of Sr is projected on for the shares, and not for the counts.", "The d shells of Sr and La are wide enough to take in part of the neighbours' states, so their weight in the filled states and at the Fermi level can be too high.", "The f shell of La is empty in the free atom, so its count is mixed in from other states, and its weight in the filled states and at the Fermi level depends much on the projection.", "These states are calculated without spin–orbit coupling, which would split Ir 5d.", "The remaining notes are on the crystal's structure and ground state.", "Without a U, r²SCAN can turn an insulating oxide or halide with moments into a metal.", "The magnetic orders were compared without spin–orbit coupling, which is strong on Ir, and can change which is lowest.", "r²SCAN can give a metal moments that are too large, or that the real one lacks, and can choose the wrong order."], "values": {"filled_shells": {"La 5d": {"electrons_per_atom": 1.1, "centre_eV": -3.28, "lower_mark_eV": -6.3, "upper_mark_eV": -1.2}, "La 4f": {"electrons_per_atom": 0.3, "centre_eV": -2.05, "lower_mark_eV": -4.7, "upper_mark_eV": -0.8}, "Ir 5d": {"electrons_per_atom": 5.8, "centre_eV": -5.75, "lower_mark_eV": -6.6, "upper_mark_eV": -1.4}, "O 2p": {"electrons_per_atom": 4.8, "centre_eV": -2.71, "lower_mark_eV": -5.9, "upper_mark_eV": -1.0}}, "states_at_the_fermi_level_per_eV_per_atom": 0.47, "mean_states_per_eV_per_atom_in_ranges_from_the_fermi_level": {"−1.5 to 0 eV": 0.56, "−0.3 to 0 eV": 0.5, "0 to 0.3 eV": 0.37, "0 to 1.5 eV": 0.3}, "shares_at_the_fermi_level_percent": {"O 2p": 60, "Ir 5d": 33, "La 5d": 2, "Sr 4d": 1, "La 4f": 1, "the rest": 3}, "states_at_the_fermi_level_per_eV_per_atom_of_its_element": {"Sr 4d": 0.059, "La 5d": 0.064, "La 4f": 0.037, "Ir 5d": 1.37, "O 2p": 0.42}}, "structure": {"cell": {"a": 5.804, "c": 9.587}, "sites": [["Sr", "2b", 0, 0, 0], ["La", "2c", "1/3", "2/3", 0.25], ["Ir", "2d", "2/3", "1/3", 0.25], ["O", "12i", 0.0625, 0.3958, 0.6387]], "relaxed_in": "r²SCAN", "starting_structure": "a calculated one from the Alexandria database"}, "ground_state": {"method": "r²SCAN", "program": "our DFT code", "energy_above_hull_meV_per_atom": 125, "magnetic_order": "ferromagnetic"}, "notes_on_the_results": {"notes": ["Within 1.5 eV of the Fermi level the density of states, per eV and atom and averaged over about 0.1 eV, is highest (1.28) at the lower end of that range. Within 1.5 eV of the Fermi level it is lowest (0.000) at the upper end of that range."]}, "run_times": {"this_property": ["Our DFT code, r²SCAN single point with density of states, 2 runs (18 atoms, 196 k-points, 1,183-point k-mesh for the density of states, spin-polarised): 90 to 91 s each on 16 vCPUs (AMD EPYC).", "Of these, the runs added for the analysis of the shells (methods run: r²SCAN) used 24 vCPU-minutes.", "Of these, the runs added for the analysis of the Fermi level (methods run: r²SCAN) used 24 vCPU-minutes.", "A calculation may also rest on runs that weren't added for it."]}}